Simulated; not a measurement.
{"title": "A matched pair for the selective deposition of Mo: MoCl₅, with BuSH as the inhibitor, on Mo(110) and on Ta₂O₅", "precursor": "MoCl₅ [molybdenum pentachloride]", "inhibitor": "BuSH [butanethiol]", "co-reactant": "H₂ [hydrogen]", "series": ["Selective deposition: MoCl₅ [molybdenum pentachloride], after each inhibitor, on two surfaces. The first is bare Mo(110), and the second is amorphous Ta₂O₅ with 4.7 OH per nm²", "Selective deposition: MoCl₅ [molybdenum pentachloride], after BuSH [butanethiol], on two surfaces. The first is bare Mo(110), and the second is each member in turn"], "method": "Plane-wave PAW DFT, on periodic slabs. Learned potentials quenched any glass and proposed the poses and paths, and r²SCAN+rVV10 refined the lowest, so it gives the structures, bond lengths and charges. The other functionals' energies are single points on those structures, with hybrids only where the slab has a gap. A lower pose or path may exist, and only a few sorts of first reaction were searched. On a layer those were up to three sorts at what is left of the surface, and one attack on the inhibitor.", "known_errors": "Such calculations failed our test of whether they predict a measured selectivity. A kinetic rule, which we fixed beforehand, turned their energies into a call of growth on one surface, on the other, or with no selectivity. It was right for 22 of 50 published cases (44%), where always saying “no selectivity” is right for 25. Of the 25 selective cases it got 6 and had 3 backwards, and it called 9 of the other 25 selective. Where all the functionals agreed it was right for 19 of 38. On 24 further cases it got 11, as does that same guess. This tests the slabs, the energies and that rule together, and says nothing of any one energy's accuracy. The simpler comparisons of rates that are given here weren't tested themselves, and neither they nor the methods' agreement should be read as a forecast of whether or where a film grows. Each surface is one small, ideal patch, which is taken to stay as it is. A rate is that of the most reactive site that was found, however scarce, so a face with few such sites can seem as reactive as one with many. Steps, grain boundaries, dirt, later reactions, the precursor's decomposition in the gas and the growth of nuclei are left out, so a ratio of first steps' rates isn't a film's selectivity. This method's transition states missed our check against measurements: r²SCAN+rVV10 put 18 of 19, mostly of small molecules on silicon and metals, lower against the gas than experiments do, and was off by 0.38 eV on average (76% of their mean size, or 3.7 decades in a rate at 250 °C), and rev-vdW-DF2 by 0.30 eV (59%). A second check judged r²SCAN+rVV10's mean errors by pass marks that we fixed beforehand. Its measurements are mostly of small molecules, and its desorptions mostly of weakly bound ones, near 200 K. The 55 free-energy barriers to desorption from metals were 22% off, mostly too high, which passes, but is no better than guessing one value for all (rev-vdW-DF2 was 30% off, mostly too low, and misses). Without Au and Ag r²SCAN+rVV10's error is 32%, which would miss. The 31 on bare oxides and graphite were 18% off, which passes (rev-vdW-DF2 was 29% off, and misses). The 20 prefactors of desorption were 1.5 decades off, mostly too high, which only just passes, but is no better than guessing one value for all. The 16 free-energy barriers to a first reaction on metals were 26% off, mostly too low, which misses (rev-vdW-DF2 was 26% off, mostly too low, and misses). The 14 free-energy barriers to a layer's decomposition on metals were 51% off, mostly too high, which misses, and is no better than guessing one value for all (rev-vdW-DF2 was 50% off, and misses). The worst was four times too high, in a perfect layer that left its fragments no free site, and 3 more layers gave no value. The 10 chances that a precursor reacts at a collision were 4.2 decades off, too high in 8, which misses, and is no better than guessing one value for all (rev-vdW-DF2 was 4.0 decades off, too high in 8, and misses). About half of those references are our estimates from the dose that saturates a face, whereas the calculation is for its best site. The 12 chances that H₂ or CH₄ reacts at a collision with a metal were 1.6 decades off, too high in 12, which passes (rev-vdW-DF2 was 1.0 decades off, too high in 10, and passes). The 43 full layers' densities were 27% off, which misses. On metals the outcome was right for 42 of 43 molecules that react on heating, and 18 of 27 that leave whole, which misses. Another 5 of its slowest cases hadn't ended. No rate was checked for a precursor of Mo, Ru or Hf, on a native oxide, or for any precursor on a layer. The Ta₂O₅ slab isn't in its lowest form. The values here count from the slab as it was prepared, unless they say otherwise.", "definitions": "Energies are electronic ones, in eV, with no zero-point term. A binding energy, a top and a reaction energy count from the surface and the molecule apart, and are negative where they lie lower. A reaction's top is its highest saddle, or what stands in for one, and its products may lie higher still. Its barrier is that top above the whole molecule's bound state, as it's given. No barrier was searched between that state and the gas or a path's start, so the desorption barrier is taken as the binding's size. A reaction's values are those of the site where its path was followed, and its product may lie lower at another. A table of the fastest reaction's rates takes each method's own fastest at each temperature. But on a layer each reaction's way in from the gas was followed too, and gives the top where it's the harder step. A layer's loss counts from the intact layer, with any co-reactant apart. It's that of one of the better-held molecules, so a weaker one may go sooner, and the last ones later. A method that has no value for it is given r²SCAN+rVV10's in the fates. Those and the uptakes are a freshly dosed layer's, before any co-reactant. A star marks what is bound to the surface, and ·H a molecule or ligand that has taken up a hydrogen.", "rates": {"about": "Rates are by transition-state theory, from each named method's energies on r²SCAN+rVV10's structures, with a value for each temperature. The spread is the range of the methods' logarithms. rev-vdW-DF2 and optB88-vdW are close kin, so their agreement shows little. Gases are ideal, with their translation, rigid rotation, symmetry number and spin. Calculated vibrations are r²SCAN+rVV10's harmonic ones, of the whole molecule and of the surface's light atoms that it engages. A small imaginary one counts as real, and any under 50 cm⁻¹ is raised to that. Vibrations from the clean face are r²SCAN+rVV10's harmonic ones for the same sort of state without the inhibitor, so they leave out any entropy that crowding takes. Estimated vibrations come from a rule of ours, which turns a gas's rigid motions into soft vibrations and is fitted to calculated ones, so their prefactors are only typical ones. On 919 calculated states, most of them outside that fit, it misses the free energy's thermal part by 12% on average (about 13-fold in a rate at 280 °C), and by far more with bulky ligands, so it's shifted to match a like calculated state where there is one. Every site is taken to cover 0.2 nm², to match the calculated one, to ignore its neighbours and to trap each molecule that strikes it while it's empty. Desorption follows from that by detailed balance. “At once” marks a constant over kT/h, about 10¹³ s⁻¹, where this theory fails and no spread is given. A reaction's rate is how fast an unreacted site is converted for good, if that were its only reaction. A product can fall back until its by-product leaves, or until a further step uses it up, which is assumed to take a second. Only the time that a site spends unreacted is counted, unless a reaction's note says otherwise, so a rate can exceed that step's. A reaction with no barrier, whose product lies below the bound molecule, is taken straight from the gas, with no wait as that molecule, so its rate is an upper limit. A layer's group that leaves as a molecule counts as lost only once it's in the gas. An H atom that splits off an arriving molecule on a metal is assumed not to return. The rate includes the wait for a molecule, so it can't exceed the collisions, and methods that all reach that limit may still differ on the barrier. Tunnelling, other conformers and a weakly bound molecule's free gliding are left out, so the spread isn't the whole error. These are single steps on an ideal face, and not rates of growth.", "celsius": [250, 400, 550], "pressures_Pa": {"precursor": 10, "inhibitor": 100, "co-reactant": 100}}, "surfaces": {"Mo(110)": {"is": "bare Mo(110)", "work_function_eV": {"r²SCAN+rVV10": 4.74}}, "Ta₂O₅": {"is": "amorphous Ta₂O₅ with 4.7 OH per nm²", "note": "This is one patch of 1.3 nm² of one glass, whose sites differ from each other and from other patches'.", "slab's_band_edges_from_the_vacuum_eV": {"r²SCAN+rVV10": {"highest_filled": -6.63, "lowest_empty": -2.87}, "HSE06-D3(BJ)": {"highest_filled": -7.41, "lowest_empty": -2.54}}}}, "precursor_on_the_clean_surfaces": {"Mo(110)": {"cell": "1.12 nm², 64 atoms before the gas, 3×3 k-points and 510 eV", "doubts": ["Some of these results are doubtful; see the notes after them."], "whole_molecule": {"held_by": "4 bonds between its Mo and the face's Mo and 8 bonds between its Cl and the face's Mo", "shortest_distances_Å": {"its Mo to the face's Mo": 2.58, "its Cl to the face's Mo": 2.41}, "its_most_stretched_bond": "Mo–Cl, by 16%", "bader_charge_of_the_bound_molecule_e": -1.8, "binding_energy_eV": {"r²SCAN+rVV10": -6.78, "rev-vdW-DF2": -6.31, "optB88-vdW": -6.23, "spread": "0.55 eV (8%)"}, "vibrations": "calculated"}, "fastest_reaction_by_r²SCAN+rVV10_at_400_C": {"equation": "MoCl₅ → MoCl₄* + Cl*", "doubts": ["Some of these results are doubtful; see the notes after them."], "sort": "scission of its Mo–Cl bond", "bader_charge_of_the_gas's_atoms_at_its_end_e": -2.19, "reaction_energy_eV": {"r²SCAN+rVV10": -7.56, "rev-vdW-DF2": -6.98, "optB88-vdW": -6.85, "spread": "0.71 eV (9%)"}, "vibrations": "calculated", "notes_on_the_results": {"doubts": ["No barrier was found on the path to its product, so its rate is an upper limit."]}}, "notes_on_the_results": {"doubts": ["The search for poses also met a reacted state (MoCl₅ → MoCl₃* + Cl* + Cl*) at about -7.7 eV in r²SCAN+rVV10, below the bound molecule and every product on the surface that is given. No path to it is given, so the molecule may be held more firmly than these values and rates suggest."]}}}, "inhibitor_on_the_clean_surfaces": {"Mo(110)": {"cell": "1.12 nm², 64 atoms before the gas, 3×3 k-points and 510 eV", "whole_molecule": {"held_by": "2 bonds between its S and the face's Mo", "shortest_distances_Å": {"its S to the face's Mo": 2.42}, "bader_charge_of_the_bound_molecule_e": -0.24, "binding_energy_eV": {"r²SCAN+rVV10": -2.05, "rev-vdW-DF2": -1.85, "optB88-vdW": -1.84, "spread": "0.21 eV (10%)"}, "vibrations": "calculated", "desorption": {"log10_prefactor_per_second_at_400_C": 17.8, "log10_rate_constant_per_second": {"r²SCAN+rVV10": [-0.9, 3.3, 5.9], "rev-vdW-DF2": [1.0, 4.8, 7.1], "optB88-vdW": [1.1, 4.9, 7.2], "spread": [2.0, 1.6, 1.3]}}}, "fastest_reaction_by_r²SCAN+rVV10_at_400_C": {"equation": "BuSH → C₄H₉S* + H*", "sort": "a reaction in which its S–H bond parts", "lengths_at_its_top_Å": {"S–H, parting": 1.41}, "bader_charge_of_the_gas's_atoms_at_its_end_e": -1.1, "reaction_energy_eV": {"r²SCAN+rVV10": -3.77, "rev-vdW-DF2": -3.44, "optB88-vdW": -3.4, "spread": "0.37 eV (10%)"}, "vibrations": "calculated and estimated", "log10_prefactor_per_second_at_400_C": 12.4}, "other_reactions": [{"equation": "BuSH → SBu* + H*, by S–H scission", "r²SCAN+rVV10": {"reaction_energy_eV": -3.78}}, {"equation": "BuSH → C₄H₉S* + H*, by C–H scission", "r²SCAN+rVV10": {"reaction_energy_eV": -2.39}}]}, "Ta₂O₅": {"cell": "1.27 nm², 102 atoms before the gas, 1×1 k-points and 540 eV", "whole_molecule": {"held_by": "1 bond between its S and the face's Ta", "shortest_distances_Å": {"its S to the face's Ta": 2.76}, "bader_charge_of_the_bound_molecule_e": 0.12, "binding_energy_eV": {"r²SCAN+rVV10": -1.26, "rev-vdW-DF2": -1.14, "optB88-vdW": -1.41, "HSE06-D3(BJ)": -1.38, "ωB97M-V": -1.31, "spread": "0.27 eV (21%)"}, "vibrations": "calculated", "desorption": {"log10_prefactor_per_second_at_400_C": 17.9, "log10_rate_constant_per_second": {"r²SCAN+rVV10": [7.2, 9.7, 11.1], "rev-vdW-DF2": [8.4, 10.5, 11.9], "optB88-vdW": [5.8, 8.5, 10.2], "HSE06-D3(BJ)": [6.1, 8.8, 10.4], "ωB97M-V": [6.7, 9.2, 10.8], "spread": [2.6, 2.0, 1.7]}}}, "fastest_reaction_by_r²SCAN+rVV10_at_400_C": {"equation": "OH* + BuSH → SBu* + H₂O", "doubts": ["Some of these results are doubtful; see the notes after them."], "sort": "condensation of its S–H with the face's O–H group", "lengths_at_its_top_Å": {"S–H, parting": 1.59, "H–O, forming": 1.26, "Ta–S, forming": 2.63}, "desorption_barrier_of_the_by_product_eV": {"r²SCAN+rVV10": 0.76, "rev-vdW-DF2": 0.66, "optB88-vdW": 0.74, "HSE06-D3(BJ)": 0.69, "ωB97M-V": 0.78, "spread": "0.12 eV (16%)"}, "vibrations": "calculated", "log10_prefactor_per_second_at_400_C": 12.3, "notes_on_the_results": {"doubts": ["Another proposed path, which might be lower, came to nothing in DFT.", "A path with a saddle 0.34 eV lower was passed over, for its poorer product or its other stages."]}}, "other_reactions": [{"equation": "BuSH → SBu* + H*, by S–H scission", "r²SCAN+rVV10": {"reaction_energy_eV": -0.71}, "notes_on_the_results": {"doubts": ["At 400 °C its product mostly falls back."]}}]}}, "inhibitor_layers": {"Mo(110)": {"form": "a layer of C₄H₉S from BuSH, held by S–Mo bonds (BuSH → C₄H₉S* + ½ H₂)", "molecules_in_the_cell": 9, "molecules_per_nm2": 5.9, "height_Å": 7.8, "bonds_to_the_face": {"S–Mo": {"for_each_molecule": 3.0, "mean_Å": 2.52}}, "share_of_the_face_hidden_from_above": 1.0, "widest_opening_from_above_Å": 0.0, "widest_opening_with_one_missing_Å": 0.5, "energy_of_adding_the_first_eV": {"r²SCAN+rVV10": -3.02, "rev-vdW-DF2": -2.81, "optB88-vdW": -2.8, "spread": "0.22 eV (7%)"}, "loss_by_heat": {"equation": "C₄H₉S* → C₄H₉* + S*", "doubts": ["Some of these results are doubtful; see the notes after them."], "reaction_energy_eV": {"r²SCAN+rVV10": -0.21, "rev-vdW-DF2": -0.24, "optB88-vdW": -0.14, "spread": "0.10 eV (48%)"}, "vibrations": "calculated and estimated", "notes_on_the_results": {"doubts": ["By r²SCAN+rVV10 at 400 °C its product mostly falls back, so its rate of crossing is an upper limit on its decomposing by this path.", "In C₄H₉S* → C₄H₉* + S* nothing was followed to the gas. Its products were reached by no joined path, and may still lie far above their lowest places. So the molecule may decompose nearly as fast as it crosses that top.", "Its reaction energy is that of a lower form of the product, to which no way was calculated.", "The layer is crowded, in that its weakest molecule gains 0.7 eV less than a lone one in r²SCAN+rVV10. Any one molecule's loss can relieve that, so a fast loss may only thin the layer."]}}, "loss_by_H₂": {"equation": "C₄H₉S* + H₂ → BuSH + H*", "doubts": ["Some of these results are doubtful; see the notes after them."], "reaction_energy_with_the_by_product_in_the_gas_eV": {"r²SCAN+rVV10": 1.88, "rev-vdW-DF2": 1.78, "optB88-vdW": 2.0, "spread": "0.22 eV (12%)"}, "vibrations": "calculated", "log10_rate_per_molecule_per_second": {"r²SCAN+rVV10": [-10.2, -4.6, -2.1], "rev-vdW-DF2": [-7.8, -3.8, -1.6], "optB88-vdW": [-9.7, -5.4, -2.9], "spread": [2.4, 1.6, 1.3]}, "notes_on_the_results": {"doubts": ["Its saddle is that of one stage of the reaction, and wasn't joined to the reactants and the product, so a higher one may lie on the way.", "The saddle relaxes back to a split H₂, whose energy is known only in r²SCAN+rVV10. The other methods' rates shift that by their median difference in 35 like losses on this face.", "This is of H₂'s binding. No bound state of the whole molecule was found.", "The layer is crowded, in that its weakest molecule gains 0.7 eV less than a lone one in r²SCAN+rVV10. Any one molecule's loss can relieve that, so a fast loss may only thin the layer."]}}}, "Ta₂O₅": {"form": "a layer of C₄H₉S from BuSH, held by S–Ta bonds, in place of some of the face's OH (BuSH + OH* → C₄H₉S* + H₂O)", "molecules_in_the_cell": 4, "molecules_per_nm2": 3.1, "height_Å": 3.6, "bonds_to_the_face": {"S–Ta": {"for_each_molecule": 1.2, "mean_Å": 2.51}}, "share_of_the_face_hidden_from_above": 0.87, "widest_opening_from_above_Å": 2.2, "widest_opening_with_one_missing_Å": 3.6, "face's_protons_left_in_the_cell": {"O–H": 2}, "energy_of_adding_the_first_eV": {"r²SCAN+rVV10": -0.2, "rev-vdW-DF2": -0.18, "optB88-vdW": -0.34, "HSE06-D3(BJ)": -0.5, "ωB97M-V": -0.22, "spread": "0.32 eV (160%)"}, "loss_by_heat": {"equation": "C₄H₉S* → C₄H₈ + S* + H*", "vibrations": "calculated"}, "loss_by_H₂": {"equation": "C₄H₉S* + H₂ → BuSH + H*", "vibrations": "calculated", "log10_rate_per_molecule_per_second": {"r²SCAN+rVV10": [-7.6, -5.2, -3.6], "rev-vdW-DF2": [-8.1, -5.5, -3.9], "optB88-vdW": [-8.4, -5.7, -4.0], "HSE06-D3(BJ)": [-8.0, -5.5, -3.9], "ωB97M-V": [-8.6, -5.9, -4.2], "spread": [1.0, 0.7, 0.6]}}, "notes_on_the_results": {"doubts": ["At 200 °C, with the inhibitor at 100 Pa and what it gives off at 0.1 Pa, this layer's free energy is about 0.3 eV a cell above that of a layer of 2 molecules, by r²SCAN+rVV10 and a lone molecule's thermal terms. So it would fill only with more of the inhibitor, or less of that gas."]}}}, "precursor_on_a_full_layer": {"Mo(110)": {"note": "These take the layer as given, though r²SCAN+rVV10 doesn't show it to stay at 250 or 400 or 550 °C.", "cell": "1.54 nm², with 214 atoms in the slab and its layer, 2×2 k-points and a cutoff of 510 eV", "doubts": ["Some of these results are doubtful; see the notes after them."], "whole_molecule": {"held_by": "the charge that it has traded with the surface, with no bond or hydrogen bond, going by distances", "shortest_distances_Å": {"its Mo to an inhibitor's H": 2.75}, "height_of_its_Mo_above_the_undisturbed_layer's_highest_heavy_atom_Å": 2.9, "bader_charge_of_the_bound_molecule_e": -0.74, "binding_energy_eV": {"r²SCAN+rVV10": -1.75, "rev-vdW-DF2": -1.33, "optB88-vdW": -1.53, "spread": "0.42 eV (24%)"}, "vibrations": "estimated", "desorption": {"log10_prefactor_per_second_at_400_C": 16.8, "log10_rate_constant_per_second": {"r²SCAN+rVV10": [1.4, 4.8, 7.0], "rev-vdW-DF2": [5.4, 8.0, 9.6], "optB88-vdW": [3.5, 6.5, 8.4], "spread": [4.0, 3.2, 2.6]}}}, "notes_on_the_results": {"doubts": ["The whole precursor binds more strongly once it has entered between the inhibitors, which is listed as a reaction.", "The bound precursor is partly or wholly an ion, with no bond to the face or the layer. Such ions repel, so this binding holds only for about one to a cell, and doesn't show that they would fill the sites. No hybrid checked that transfer of charge, which semilocal functionals tend to overstate."]}}}, "precursor_on_a_layer_with_one_molecule_missing": {"Mo(110)": {"note": "These take the layer as given, though r²SCAN+rVV10 doesn't show it to stay at 250 or 400 or 550 °C.", "cell": "1.54 nm², with 200 atoms in the slab and its layer, 2×2 k-points and a cutoff of 510 eV", "doubts": ["Some of these results are doubtful; see the notes after them."], "not_searched": ["The products of scission of its Mo–Cl bond didn't keep their bonds as DFT relaxed them."], "whole_molecule": {"held_by": "the charge that it has traded with the surface, with no bond or hydrogen bond, going by distances", "shortest_distances_Å": {"its Cl to an inhibitor's H": 2.59}, "height_of_its_Mo_above_the_undisturbed_layer's_highest_heavy_atom_Å": 1.5, "bader_charge_of_the_bound_molecule_e": -0.89, "binding_energy_eV": {"r²SCAN+rVV10": -2.23, "rev-vdW-DF2": -1.7, "optB88-vdW": -1.92, "spread": "0.53 eV (24%)"}, "vibrations": "estimated", "desorption": {"log10_prefactor_per_second_at_400_C": 16.8, "log10_rate_constant_per_second": {"r²SCAN+rVV10": [-3.3, 1.2, 4.1], "rev-vdW-DF2": [1.8, 5.2, 7.3], "optB88-vdW": [-0.2, 3.6, 6.0], "spread": [5.1, 4.0, 3.2]}}}, "fastest_reaction_by_r²SCAN+rVV10_at_400_C": {"doubts": ["Some of these results are doubtful; see the notes after them."], "sort": "an attack at the S that anchors the inhibitor, with a ligand going to the face's Mo", "vibrations": "estimated", "log10_prefactor_per_second_at_400_C": 12.2, "notes_on_the_results": {"doubts": ["A constrained structure stands in for its transition state, so its rate is rough.", "Its top is a structure with the whole precursor held where its way in between the inhibitors was hardest in the learned potential. That top, and so the barrier, are those of getting in between the inhibitors, and not of the change in bonds.", "The surface without what leaves was built afresh from the undisturbed layer, which gave a lower form than the search's own. No path to that form was searched.", "Other bonds changed too, or an inhibitor was pushed up, and the energies include that."]}}, "notes_on_the_results": {"doubts": ["The whole precursor binds more strongly once it has entered between the inhibitors, which is listed as a reaction.", "The bound precursor is partly or wholly an ion, with no bond to the face or the layer. Such ions repel, so this binding holds only for about one to a cell, and doesn't show that they would fill the sites. No hybrid checked that transfer of charge, which semilocal functionals tend to overstate."]}}, "Ta₂O₅": {"note": "These take the layer as given, though r²SCAN+rVV10 doesn't show it to stay at 550 °C.", "cell": "1.27 nm², with 138 atoms in the slab and its layer, 1×1 k-points and a cutoff of 540 eV", "whole_molecule": {"held_by": "bonding of its Cl to the face's Ta and bonding of its Mo to an inhibitor's S", "shortest_distances_Å": {"its Mo to an inhibitor's S": 2.46, "its Cl to the face's Ta": 2.47}, "height_of_its_Mo_above_the_undisturbed_layer's_highest_heavy_atom_Å": -1.6, "bader_charge_of_the_bound_molecule_e": -0.45, "binding_energy_eV": {"r²SCAN+rVV10": -1.5, "rev-vdW-DF2": -1.38, "optB88-vdW": -1.61, "HSE06-D3(BJ)": -1.61, "spread": "0.23 eV (15%)"}, "vibrations": "estimated", "desorption": {"log10_prefactor_per_second_at_400_C": 17.4, "log10_rate_constant_per_second": {"r²SCAN+rVV10": [4.1, 7.1, 9.0], "rev-vdW-DF2": [5.4, 8.1, 9.7], "optB88-vdW": [3.1, 6.3, 8.3], "HSE06-D3(BJ)": [3.1, 6.3, 8.3], "spread": [2.3, 1.8, 1.4]}}}, "fastest_reaction_by_r²SCAN+rVV10_at_400_C": {"equation": "[C₄H₉S]* + MoCl₅ → Cl* + [C₄H₉S]MoCl₄, where the inhibitor's group is in square brackets", "sort": "an attack at the S that anchors the inhibitor, with a ligand going to the face's Ta", "lengths_at_its_top_Å": {"Mo–Cl, parting": 3.23, "Mo–S, forming": 2.41, "Cl–Ta, forming": 2.4}, "desorption_barrier_of_the_by_product_eV": {"r²SCAN+rVV10": 0.91, "rev-vdW-DF2": 0.71, "optB88-vdW": 1.18, "HSE06-D3(BJ)": 1.14, "spread": "0.47 eV (52%)"}, "vibrations": "estimated", "log10_prefactor_per_second_at_400_C": 13.2}, "other_reactions": [{"equation": "MoCl₅ → MoCl₄* + Cl*", "doubts": ["Some of these results are doubtful; see the notes after them."], "notes_on_the_results": {"doubts": ["Its top is a constrained structure, and no saddle.", "At 400 °C its product mostly falls back.", "No top was located before its product, and none is given. A constrained structure beyond that product stands in for one in its rates, which would be about the same without it.", "The search moved inhibitors by up to 3.3 Å across the face, and the energies include that. No barrier to those moves was calculated, so the layer may block more than this shows.", "Other bonds changed too, or an inhibitor was pushed up, and the energies include that."]}}]}}, "comparison": {"about": "These are calculated steps on ideal slabs, and no forecast of whether or where a film grows, even where the methods agree. A rule that we built on such steps called 22 of 50 published cases of selective deposition rightly (44%), where always saying “no selectivity” gets 25. What follows comes from the same states as the rates above. The precursor's uptake is how often an empty site gains it for at least a second. Where the bound molecule stays that long, every collision is assumed to count, less any that a calculated saddle before that state turns back. Otherwise it's the collisions times the chance of its likeliest reaction that leaves its central atom there. It has a range where a product can fall back or carry that atom off, or where the whole molecule, if it ignored its neighbours, would fill most sites but leaves within a second, as the further step that uses that state up takes a second or no time. Where r²SCAN+rVV10 has a by-product leave within that second, its calculated exit is the further step, and gives no range. By our own criterion the inhibitor stays where a lone molecule takes the layer's form within 100 s at 100 Pa, and then can't return to the gas within a second. A form that loses an H to a metal, or an acidic one to a bare metallic nitride's N or a metal's adsorbed O (whose hop to the metal is assumed), stays instead unless it's over 0.2 eV uphill in free energy, with that H adsorbed or gone as H₂ at 0.1 Pa, and always where we lack the H's energy. The layer is then taken to be complete, unless heat removes one of its molecules, or takes one over the top of a scission on a metal (other than a β hydrogen's), within a second, which may only thin it, and the precursor then has no rate. Nor has it where a form that wouldn't last crosses such a top, or loses one of two fragments other than H, sooner than it returns to the gas. Otherwise, where no form stays the surface is taken to be clean, though a few molecules may still break there, and where only another form does, whose layer wasn't calculated, the precursor has no rate. A layer is full by our own cut-off on what a further molecule gains, and a missing molecule's site is as it was before the inhibitor came. Further bonds, cross-links and reactions of a molecule's leftover ligands are left out, and only a few sorts of loss were searched. A form that has given off a by-product is assumed not to return, though on a hydroxylated oxide it might, by taking a neighbouring OH's proton.", "the_inhibitor's_fate": {"Mo(110)": {"r²SCAN+rVV10": ["thins or decomposes", "thins or decomposes", "thins or decomposes"], "rev-vdW-DF2": ["thins or decomposes", "thins or decomposes", "thins or decomposes"], "optB88-vdW": ["thins or decomposes", "thins or decomposes", "thins or decomposes"]}, "Ta₂O₅": {"r²SCAN+rVV10": ["stays but may not fill its layer", "stays but may not fill its layer", "thins or decomposes"], "rev-vdW-DF2": ["stays", "thins or decomposes", "thins or decomposes"], "optB88-vdW": ["stays", "thins or decomposes", "thins or decomposes"], "HSE06-D3(BJ)": ["stays", "stays", "thins or decomposes"], "ωB97M-V": ["stays but may not fill its layer", "stays", "thins or decomposes"]}}, "log10_of_the_precursor's_uptake_on_Mo(110)_over_that_on_Ta₂O₅": {"without the inhibitor": {"r²SCAN+rVV10": [0.0, 0.0, 0.0], "rev-vdW-DF2": [0.0, 0.0, 0.0], "optB88-vdW": [0.0, 0.0, 0.0], "spread": [0.0, 0.0, 0.0]}}, "at_400_C": {"without the inhibitor": "By r²SCAN+rVV10, on Mo(110) the precursor binds by 6.8 eV and stays, and is assumed to be taken up at every collision, which is an upper limit, as any barrier on its way in is left out. On Ta₂O₅ the precursor binds by 2.5 eV and stays, and is assumed to be taken up at every collision, which is an upper limit, as any barrier on its way in is left out. Its calculated uptake is within tenfold on the two by all 3 methods. It's over 1 s⁻¹ on both by all 3 methods."}}, "run_times": {"about": "Measured hours of all the calculations that this pair draws on, most of which other records share. A card is a GPU.", "programs": ["dft", "dft", "PET-MAD-S 1.6.0", "simple-dftd3 1.7"], "r²SCAN+rVV10": {"core_hours": 2390.28, "card_hours": 0.12}, "rev-vdW-DF2": {"core_hours": 324.41}, "optB88-vdW": {"core_hours": 285.51}, "HSE06-D3(BJ)": {"core_hours": 172.1, "card_hours": 0.23}, "ωB97M-V": {"core_hours": 9.02, "card_hours": 0.38}, "searches, and other runs": {"core_hours": 836.53, "card_hours": 0.37}}}